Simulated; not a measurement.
{"formula": "Ag2SiF7", "space_group": "C2/c", "property": "relaxed structure and formation energy", "method": {"name": "r²SCAN+rVV10", "program": "dft", "known_error": "On layered crystals in our tests, it missed measured formation enthalpies by 0.08 eV per atom and volumes by 1.9% on average; but in 131 F-rich crystals, r²SCAN+rVV10, mostly without a U, made every volume smaller than the measured one, by 6% on average. Its competing phases and elements may have used any of our builds. Put on one zero, their energies agreed within 0.13 meV per atom in nine of ten, but about one magnetic run in fifty ended in another state."}, "notes": ["A learned potential took the relaxation's first steps, and DFT finished it. No distortion of lower symmetry was looked for, except any that an order of spins or orbitals brings, so the crystal may be unstable against one.", "The hull is built from a list of measured and predicted phases of these elements, in the same method. Most of those were relaxed by a learned potential and then loosely by DFT, which in a few left the potential's cell as it was.", "In our tests the cohesive energies of 22 transition metals missed by 0.4 eV per atom on average, and a compound carries its elements' errors in proportion.", "A label such as F1 counts that element's sites, in the structure's order.", "The formation energy is relative to fcc Ag, diamond Si and F₂ molecules.", "Our list of phases has no other structure of this formula, so none was compared.", "Its gap is called direct or indirect in the zone of the magnetic cell, which is twice as large as the crystal's primitive cell and folds its bands.", "r²SCAN+rVV10 can choose the wrong magnetic order, or give one to a crystal that really has none."], "caution": "Some of these results are doubtful; see the notes after them.", "values": {"formation_energy_eV_per_atom": -2.306, "energy_above_hull_meV_per_atom": 74, "cohesive_energy_eV_per_atom": 4.04, "band_gap_eV": 0.41, "gap_is_direct": true, "least_direct_gap_eV": 0.41, "density_g_per_cm3": 5.22, "volume_Å3_per_atom": 11.99, "magnetic_order": "antiferromagnetic", "kind_of_order_is_decided_in_this_method": true, "net_moment_μB_per_formula_unit": 0.0, "dimensions_of_bonding": 3, "is_polar": false, "nearest_neighbours_Å": {"Si–F": 1.66, "Ag–F": 2.06}, "neighbours": {"Ag": "6 F at 2.06 to 2.87 Å and 1 Ag at 2.67 Å [2 more F at 2.99 to 3.01 Å]", "Si": "6 F (2 at 1.66, 2 at 1.69 and 2 at 1.74 Å) [SiF₆ octahedron, angles 86 to 95°]", "F1": "2 Ag at 2.06 Å (145° apart)", "F2": "1 Si at 1.74 Å and 2 Ag at 2.27 and 2.60 Å", "F3": "1 Si at 1.66 Å and 2 Ag at 2.48 and 2.87 Å", "F4": "1 Si at 1.69 Å and 1 Ag at 2.22 Å (Si–F–Ag 157°)"}, "shortest_distances_of_other_pairs_Å": {"Ag–Si": 3.39}, "lowest_mixture_of_other_formulas": [{"formula": "Ag2SiF6", "space_group": "P-3m1", "share_of_atoms": 0.45, "formation_energy_eV_per_atom": -2.493, "structure_is_from": "our own calculations"}, {"formula": "AgSiF6", "space_group": "P-1", "share_of_atoms": 0.4, "formation_energy_eV_per_atom": -2.64, "structure_is_by_analogy": true}, {"formula": "AgF2", "space_group": "Pbca", "share_of_atoms": 0.15, "formation_energy_eV_per_atom": -1.343, "structure_is_from": "the Materials Project"}], "energy_above_that_mixture_meV_per_atom": 74}, "structure": {"cell": {"a": 11.412, "b": 7.179, "c": 7.616, "beta": 129.75}, "sites": [["Ag", "8f", 0.1943, 0.1586, 0.3079], ["Si", "4e", 0, 0.7374, 0.25], ["F", "4e", 0, 0.2461, 0.25], ["F", "8f", 0.1029, 0.086, 0.9497], ["F", "8f", 0.106, 0.4196, 0.956], ["F", "8f", 0.1215, 0.2493, 0.6954]], "relaxed_in": "r²SCAN+rVV10", "before_relaxation": {"source": "a calculated one from the Alexandria database", "space_group": "C2/c", "cell": {"a": 11.648, "b": 7.851, "c": 7.73, "beta": 126.53}, "sites": [["Ag", "8f", 0.1876, 0.2069, 0.2816], ["Si", "4e", 0, 0.7221, 0.25], ["F", "4e", 0, 0.211, 0.25], ["F", "8f", 0.0984, 0.1181, 0.9378], ["F", "8f", 0.1029, 0.4246, 0.9404], ["F", "8f", 0.1134, 0.2687, 0.6731]]}}, "notes_on_the_results": {"notes": ["Through its 6 F, Ag shares an edge with 1 Si, and corners with 5 Ag (Ag–F–Ag 99 to 145°) and 3 Si. Through its 6 F, Si shares edges with 2 Ag, and corners with 6 Ag.", "The crystal's strongest bonds, judged by their lengths, formed layers before its relaxation, and now form a three-dimensional network. A bond that joins them, Ag–F, has shortened from 3.04 to 2.48 Å.", "In r²SCAN+rVV10, a gap as narrow as this crystal's is often half the real one, or less."]}, "run_times": {"relaxation_and_ground_state": ["The learned potential PET-MAD, first guess at the structure, which DFT may not use (20 atoms): 17 s on 4 vCPUs (Intel Xeon).", "r²SCAN+rVV10 single point, 24 runs: from 6 s (20 atoms, 120 k-points, light settings) to 33 s (20 atoms, 105 k-points, spin-polarised, light settings) on 16 vCPUs (AMD EPYC), summing to 5.6 min.", "r²SCAN+rVV10 relaxation, 5 runs: from 13 s (20 atoms, 384 k-points, 2 steps) to 77 s (40 atoms, 48 k-points, spin-polarised, 12 steps) on 16 vCPUs (AMD EPYC), summing to 3.2 min.", "r²SCAN+rVV10 single point (20 atoms, 5×5×5 k-mesh, spin-polarised, light settings): 47 s on 16 vCPUs (AMD EPYC).", "r²SCAN+rVV10 single point with band energies, 3 runs (40 atoms, 192 k-points, spin-polarised): from 73 s (bands at 30 k-points) to 1.8 min (bands at 100 k-points) on 16 vCPUs (AMD EPYC), summing to 4.3 min.", "Together these used 3.7 vCPU-hours."]}}